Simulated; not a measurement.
{"formula": "Pt3Ge", "space_group": "C2/m", "property": "optical response and colour of a metal", "method": {"name": "r²SCAN", "program": "dft", "known_error": "In our tests on 21 metals, its reflectance near 633 nm missed the measured one by 4 percentage points in the median, but by 19 to 28 in copper, TiN and AuAl₂, and in an earlier test by 38 in VN."}, "notes": ["The spectrum is that of independent particles, without local fields or spin–orbit coupling. The free electrons' damping isn't calculated, but taken as 0.1 eV. The transitions between bands are smeared by 0.1 eV, and their lifetimes, which would smooth peaks and dips, are left out.", "A reflectance is a flat surface's at normal incidence, and the colour is that of its mirror reflection in daylight. They and ε are means over polarisations. The film is free-standing and has that mean ε, and the sunlight is AM1.5G. The sphere is far smaller than the wavelength, and a value for a range is a mean over photon energy.", "The lowest plasmon is taken as the first energy at which ε₁ rises through zero with an ε₂ under 2, or under 5 if that zero is sharp. The strongest peak of energy loss can lie far higher. Over 8 eV ε₁ often grazes zero, so the plasmon can be many eV wide, and another zero could have counted. Its energy hasn't been tested against measurement."], "values": {"unscreened_plasma_energy_of_free_electrons_eV": 1.85, "least_unscreened_plasma_energy_over_polarisations_eV": 1.63, "polarisation_of_plasmon_and_onset": "in the direction in which the crystal conducts best", "lowest_plasmon_eV": 23.79, "interband_onset_eV": null, "reflectance_percent": {"450 nm": 57, "550 nm": 57, "633 nm": 58, "650 nm": 58}, "permittivity_at_633_nm": {"ε1": 6.5, "ε2": 32}, "interband_ε2": {"0.5 eV": 53, "0.75 eV": 37, "1 eV": 32, "1.25 eV": 31, "1.5 eV": 34, "2 eV": 32, "3 eV": 18, "5 eV": 8.5}, "colour_CIELAB": {"L*": 81, "a*": 0, "b*": 1, "C*": 1}, "sunlight_absorbed_by_an_opaque_piece_percent": 42, "daylight_through_a_10_nm_film_percent": 15, "width_of_hyperbolic_range_eV": 0.0, "absorption_of_a_small_sphere_in_water_um2_per_um3": {"400 to 700 nm": 10, "700 to 1350 nm": 3.0}, "mean_interband_ε2_from_800_to_2500_nm": 36}, "structure": {"cell": {"a": 7.864, "b": 7.893, "c": 5.478, "beta": 133.67}, "sites": [["Pt", "4g", 0, 0.1946, 0], ["Pt", "4h", 0, 0.2675, 0.5], ["Pt", "4i", 0.2789, 0, 0.6147], ["Ge", "4i", 0.2775, 0, 0.0572]], "relaxed_in": "r²SCAN", "starting_structure": "a calculated one from the Alexandria database"}, "ground_state": {"method": "r²SCAN", "program": "dft", "energy_above_hull_meV_per_atom": 3, "magnetic_order": "none"}, "notes_on_the_results": {"notes": ["The free electrons' plasma energy is 1.85 eV (2.0 at 21° from c, 1.9 along b and 1.6 at 22° from a). The plasmon is given for light polarised in the direction in which the crystal conducts best. That polarisation's ε₁ first rises through zero at 0.19 eV, but with an ε₂ of 121 that is too damped to count as a plasmon. The lowest zero that is sharp, or has little loss, is the plasmon at 23.79 eV.", "Up to 8 eV, the mean ε₂ of the transitions between bands has a local peak of 37 at 1.7 eV. For light polarised in the direction in which the crystal conducts best, the ε₂ of the transitions between bands is already over 1 at 0.3 eV, the lowest energy that is looked at, so no onset is given. A clear window, in which it stays under 1 just above the plasmon, is looked for only where the plasmon lies under 5 eV.", "At 633 nm, depending on the polarisation, the reflectance runs from 54 to 63%, a contrast of 9 points.", "The absorption of a small sphere of it in water has no strong, clear peak between 0.5 and 5 eV, but rises to 58 μm² per μm³ by 5 eV. The sphere's plasmon needs ε₁ near −3.5 and a small ε₂.", "From 2.14 eV to 2.79 eV, ε₁ is negative for one polarisation and positive for another, and that is the widest of several such stretches. But to count as hyperbolic it has to be larger in size than ε₂ in both, and no such range is 0.05 eV wide. Within that stretch it comes nearest at 2.46 eV, where ε is −3.3 + 28i at 6° from c and 3.3 + 28i nearly perpendicular to the bc plane.", "The remaining notes are on the crystal's structure and ground state.", "Spin–orbit coupling takes the ground state's density of states at the Fermi level from 0.18 to 0.13 per eV per atom."]}, "run_times": {"this_property": ["r²SCAN single point with independent-particle optics (8 atoms, 8×8×8 k-mesh, 68 empty bands): 83 min on 4 vCPUs (AMD EPYC)."]}}